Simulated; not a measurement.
{"formula": "AgCrF4", "space_group": "P2_1/c", "property": "relaxed structure and formation energy", "method": {"name": "r²SCAN+U (U = 1 eV on Cr)", "program": "dft", "known_error": "On oxides and halides with a U in our tests, it missed measured formation enthalpies by 0.03 eV per atom and volumes by 1% on average. Its competing phases and elements may have used any of our builds. Put on one zero, their energies agreed within 0.13 meV per atom in nine of ten, but about one magnetic run in fifty ended in another state."}, "notes": ["A learned potential took the relaxation's first steps, and DFT finished it. No distortion of lower symmetry was looked for, except any that an order of spins or orbitals brings, so the crystal may be unstable against one.", "The hull is built from a list of measured and predicted phases of these elements, in the same method. Most of those were relaxed by a learned potential and then loosely by DFT, which in a few left the potential's cell as it was.", "The energies of the metals with a U, and of O₂, F₂ and Cl₂, each have a shift that is fitted to measured formation enthalpies.", "In our tests on fluorides of Cr and Co, the method favoured the metal's higher valence by about 0.2 eV per metal atom, which bears on the energy above the hull.", "A label such as F1 counts that element's sites, in the structure's order.", "The formation energy is relative to fcc Ag, Cr's fitted energy and F₂'s fitted energy.", "In our tests on five chlorides and bromides, the gap in r²SCAN with a U was up to 1.5 eV too narrow. We have tested no fluoride, whose gap may be several eV too narrow.", "r²SCAN+U can choose the wrong magnetic order, or give one to a crystal that really has none."], "caution": "Some of these results are doubtful; see the notes after them.", "values": {"formation_energy_eV_per_atom": -2.432, "energy_above_hull_meV_per_atom": 13, "band_gap_eV": 1.89, "gap_is_direct": false, "least_direct_gap_eV": 1.91, "density_g_per_cm3": 5.08, "volume_Å3_per_atom": 12.86, "magnetic_order": "ferromagnetic", "kind_of_order_is_decided_in_this_method": false, "net_moment_μB_per_formula_unit": 3.0, "dimensions_of_bonding": 3, "is_polar": false, "nearest_neighbours_Å": {"Cr–F": 1.88, "Ag–F": 2.31}, "neighbours": {"Ag": "4 F (2 at 2.31 and 2 at 2.43 Å) [AgF₄ square, angles 76 to 104°]", "Cr": "6 F (2 at 1.88, 2 at 1.93 and 2 at 1.94 Å) [CrF₆ octahedron, angles 86 to 94°]", "F1": "1 Cr at 1.88 Å and 2 Ag at 2.31 and 2.43 Å", "F2": "2 Cr at 1.93 and 1.94 Å (138° apart)"}, "shortest_distances_of_other_pairs_Å": {"Ag–Ag": 3.61, "Cr–Cr": 3.61, "Ag–Cr": 3.72}, "lowest_mixture_of_other_formulas": [{"formula": "Ag2CrF5", "space_group": "C2/c", "share_of_atoms": 0.667, "formation_energy_eV_per_atom": -2.145, "structure_is_from": "Alexandria"}, {"formula": "CrF3", "space_group": "R-3c", "share_of_atoms": 0.333, "formation_energy_eV_per_atom": -3.044, "structure_is_from": "the Materials Project"}], "energy_above_that_mixture_meV_per_atom": 13}, "structure": {"cell": {"a": 5.975, "b": 4.957, "c": 5.253, "beta": 97.3}, "sites": [["Ag", "2a", 0, 0, 0], ["Cr", "2d", 0.5, 0, 0.5], ["F", "4e", 0.2014, 0.1201, 0.4154], ["F", "4e", 0.4104, 0.8167, 0.7958]], "relaxed_in": "r²SCAN+U (U = 1 eV on Cr)", "before_relaxation": {"source": "a calculated one, made by putting other elements into a structure from the Materials Project or the Crystallography Open Database and relaxing it with the learned potential PET-OMat", "space_group": "P2_1/c", "cell": {"a": 6.271, "b": 5.079, "c": 5.595, "beta": 104.13}, "sites": [["Ag", "2a", 0, 0, 0], ["Cr", "2d", 0.5, 0, 0.5], ["F", "4e", 0.2048, 0.1342, 0.4113], ["F", "4e", 0.4053, 0.7398, 0.7156]]}}, "notes_on_the_results": {"notes": ["The lowest orders that were compared lie within 1 meV per magnetic atom of each other, so in this method the crystal would order only below about 10 K, if at all, unless other pairs of spins couple more strongly.", "The crystal's relaxation moved far from the starting structure.", "Through its 4 F, Ag shares corners with 4 Ag (Ag–F–Ag 99°) and 4 Cr. Through its 6 F, Cr shares corners with 4 Ag and 4 Cr (Cr–F–Cr 138°).", "Another structure of this formula, one from OQMD in space group Pmna, lies 18 meV per atom above the crystal.", "The magnetic order is undecided, since the lowest states are too close to rank with confidence.", "The gap depends on the order: in r²SCAN+U and on the same k-points, another state, with opposed spins and no net moment, has a gap that is 0.44 eV wider.", "Occupations of the d shells' natural orbitals, out of 1 for each spin, with U = 1 eV on Cr: Cr, majority 0.97 × 3, 0.26, 0.22 and minority 0.21, 0.18, 0.09 × 2, 0.07.", "The band gap is indirect, from Γ to the zone-boundary point k = (0.5, 0, 0). Both edges of the gap belong to the majority spin. The least direct gap within one spin lies at Γ. Here k is in the reciprocal axes of the conventional cell."]}, "run_times": {"relaxation_and_ground_state": ["r²SCAN+U single point, 12 runs: from 9 s (12 atoms, 60 k-points, spin-polarised) to 33 s (24 atoms, 32 k-points, spin-polarised, light settings) on 4 vCPUs (AMD EPYC), summing to 3.6 min.", "r²SCAN+U single point, 10 runs (spin-polarised): from 8 s (12 atoms, 180 k-points, light settings) to 25 s (24 atoms, 90 k-points, light settings) on 16 vCPUs (AMD EPYC), summing to 2.4 min.", "r²SCAN+U relaxation (12 atoms, 60 k-points, spin-polarised, 10 steps): 35 s on 16 vCPUs (Intel Xeon).", "r²SCAN+U relaxation (12 atoms, 60 k-points, spin-polarised, 2 steps): 12 s on 4 vCPUs (Intel Xeon 6975P-C).", "r²SCAN+U single point with band energies, 2 runs (12 atoms, 250 k-points, spin-polarised): 40 s (bands at 127 k-points) and 42 s (bands at 21 k-points) on 4 vCPUs (Intel Xeon).", "Together these used 68 vCPU-minutes."]}}